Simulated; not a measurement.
{"formula": "Au2GaAl", "space_group": "R3m", "property": "Bader charges", "method": {"name": "r²SCAN, with Bader's analysis of the density", "program": "our DFT code", "known_error": "In our tests on over 100 crystals, our DFT code's and VASP's mean charges of an element differed by 0.01 e in the median, and by about 0.3 e at most, in perchlorates, where our DFT code's match a calculation with all the electrons."}, "notes": ["A Bader charge is not an oxidation state: in a salt it's usually smaller, and in an alloy it also counts how the atoms share the space.", "Our own script averages the atoms' charges, and gives any maximum of the density on a bond between two like atoms of a non-metal or metalloid to those atoms.", "Electrons between the atoms, as in an electride, count as an atom's unless the density has a maximum there.", "The values leave out spin–orbit coupling."], "structure": {"cell": {"a": 3.433, "c": 21.285}, "sites": [["Au", "3a", 0, 0, 0], ["Au", "3a", 0, 0, 0.1694], ["Ga", "3a", 0, 0, 0.4182], ["Al", "3a", 0, 0, 0.5849]], "relaxed_in": "r²SCAN", "starting_structure": "a calculated one from the Alexandria database"}, "values": {"mean_charges_e": {"Au": -1.25, "Ga": 0.6, "Al": 1.9}, "mean_basin_volumes_Å3": {"Au": 25.4, "Ga": 14.4, "Al": 7.1}}, "ground_state": {"method": "r²SCAN", "program": "our DFT code", "energy_above_hull_meV_per_atom": 121, "magnetic_order": "none"}, "run_times": {"this_property": ["Our DFT code, r²SCAN single point with Bader charges (4 atoms, 3,200 k-points): 46 s on 4 vCPUs (Intel Xeon)."]}}